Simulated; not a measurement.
{"formula": "SrHPO3·H2O", "space_group": "P2_1/c", "property": "lattice thermal conductivity", "of": {"temperature_K": 300}, "method": {"name": "the phonons' Boltzmann equation with three-phonon, four-phonon and isotope scattering, and wave-like tunnelling between branches, on forces from r²SCAN+rVV10", "program": "The DFT code, phono3py 4.13 and FourPhonon 1.3, with our own scripts for the force constants", "known_error": "In our tests near 300 K, some in PBEsol, crystals that were too anharmonic for this method or had imaginary modes came out at 0.3 to 4 times the measured value."}, "notes": ["An element's sites are numbered in the order in which the structure lists them.", "Wavevectors q are in the reciprocal axes of the conventional cell.", "The remaining notes are on the crystal's structure and ground state.", "The gap in r²SCAN+rVV10 is typically 20 to 30% too narrow, by our tests."], "caution": "Some of these results are doubtful; see the notes after them.", "structure": {"cell": {"a": 7.387, "b": 7.031, "c": 8.178, "beta": 107.97}, "sites": [["Sr", "4e", 0.1284, 0.1464, 0.3414], ["H", "4e", 0.3052, 0.0476, 0.7242], ["H", "4e", 0.4001, 0.7453, 0.5005], ["H", "4e", 0.4942, 0.1233, 0.7022], ["P", "4e", 0.2302, 0.6599, 0.5069], ["O", "4e", 0.0725, 0.6891, 0.9564], ["O", "4e", 0.1818, -0.0017, 0.8716], ["O", "4e", 0.269, 0.5905, 0.6904], ["O", "4e", 0.3546, 0.1319, 0.6522]], "relaxed_in": "r²SCAN+rVV10", "starting_structure": "a measured one from the Crystallography Open Database"}, "values": {"conductivity_W_per_m_K": null}, "ground_state": {"method": "r²SCAN+rVV10", "program": "dft", "energy_above_hull_meV_per_atom": 28, "magnetic_order": "none"}, "notes_on_the_results": {"notes": ["The conductivity isn't settled, since the calculation gives its phonons a mean width of 9.8% of their frequencies, which is too wide for the method, whose limit is 8%. That width may be the method's error, since the crystal has stiff bonds, with phonons up to 3434 cm⁻¹, and where such bonds swing, as in a molecular ion, this method can overstate four-phonon scattering. Without four-phonon scattering, whose calculated rates are unsure once they are so high, the mean width would be 3.1%. The fitted force constants give no imaginary phonon.", "Much of the heat would pass by tunnelling between modes, which this method overestimates in a crystal of weakly bound layers, chains or molecules. The solution itself came to 1.18 W/(m K), as a mean over directions. That and the figures below may be far off, and count as no values. In our tests, crystals that were too anharmonic mostly came out at 0.4 to 0.9 times their measured conductivities, but CuI at 4 times. The force constants were fitted to the forces in 70 randomly displaced supercells, with Born charges found by perturbation theory with r²SCAN.", "By direction, the solution came to 1.20 W/(m K) along a, 1.09 along b and 1.28 along c, and its principal values are 1.09, 1.18 and 1.29. The lowest lies along b. The lowest isn't settled, since much of it is tunnelling between modes, which this method overestimates across weakly bound layers or chains.", "The heat capacity is 2.06 MJ/(m³ K). In displacements as large as classical thermal motion's, the cubic forces are 16% of the harmonic ones. The strongest bonds set that figure, which says little of a loosely held atom. Over all the modes, most of which carry little heat, the phonons' widths are on average 9.8% of their frequencies, and would be 3.1% without four-phonon scattering. Four-phonon collisions make 33% of the scattering of those that carry the heat.", "Half of the heat is carried by phonons below 49 cm⁻¹, and nine tenths below 185, in a spectrum that reaches 3434 and whose widest gap runs from 2445 to 3284. Half is carried by free paths of over 6.5 nm, in modes that hold 0.79% of the heat capacity. Half is carried by phonons that are faster than 2.3 km/s, and half by those that live longer than 2.4 ps. These medians follow whichever modes still carry the heat, so more scattering can raise them.", "By frequency, in steps of 50 cm⁻¹ from zero, the shares of the heat are 52, 29, 6, 5, 4 and 1%, with 4% above 300. By branch, counted from the lowest at each wavevector, the first 6 carry 25, 29, 21, 2, 1 and 1%, and the other 102 together 22%.", "These are the 8 modes with the largest shares of the heat on this mesh of 125 wavevectors, each with its number of equivalent wavevectors, its frequency, speed and lifetime, and their joint share: branch 3 at q = (1/5, 1/5, 0), ×4, 55 cm⁻¹, 4.7 km/s, 2.9 ps, 5.4%; branch 3 at q = (1/5, 0, 0), ×2, 42 cm⁻¹, 4.5 km/s, 5.2 ps, 5.2%; branch 2 at q = (1/5, 0, 1/5), ×2, 34 cm⁻¹, 2.6 km/s, 16 ps, 4.1%; branch 2 at q = (1/5, 0, 0), ×2, 23 cm⁻¹, 2.7 km/s, 11 ps, 3.9%; branch 1 at q = (1/5, 0, −1/5), ×2, 22 cm⁻¹, 2.2 km/s, 15 ps, 3.6%; branch 3 at q = (0, 1/5, 0), ×2, 53 cm⁻¹, 4.9 km/s, 2.7 ps, 3.5%; branch 1 at q = (1/5, 1/5, −1/5), ×4, 27 cm⁻¹, 2.2 km/s, 8.1 ps, 3.4%; branch 2 at q = (0, 0, 1/5), ×2, 26 cm⁻¹, 2.9 km/s, 8.6 ps, 3.2%. The modes nearest Γ also stand for the longer waves that the mesh misses, so their shares, and those of the lowest frequencies, depend on the mesh. The four-phonon rates are sampled at random, so the lifetime and share of a mode that is scattered mostly that way can be far off.", "It would be 35% higher without four-phonon scattering, the same with one isotope of each element, and the same by relaxation times. Tunnelling between modes gives 48% of it, or 0.57 W/(m K), which is left out of the shares of the heat above. Our own correction for the longest sound waves, which phono3py's mesh samples poorly, gives 10% of the conductivity. In grains of 100 nm, whose walls scatter every phonon, it is 1.11 W/(m K), or 94% as much. That includes 0.57 W/(m K) of tunnelling, which was calculated again with the walls' scattering added to the modes' widths. Of the heat in those grains, tunnelling aside, half is carried below 51 cm⁻¹ and nine tenths below 201, and the lowest three branches carry 71%. Tunnelling isn't calculated again for the mean values without four-phonon scattering and with one isotope of each element, but is held at 0.57 W/(m K).", "By the fitted force constants, the lowest optical mode at Γ is 59 cm⁻¹, with 51% of its kinetic energy on Sr, 36% on O (16% on O3 and 11% on O1) and 13% on P; and the lowest mode of the waves that double the cell, at q = (1/2, 0, 0), is 13 cm⁻¹, moving the atoms mostly along b, with 49% of its kinetic energy on Sr, 33% on O and 17% on P. Under 40 cm⁻¹ the fit can be off by tens of cm⁻¹, and can hide a weak instability. A mode can be low because its atoms are heavy, so these shares needn't show which atom is held most loosely.", "At 300 K its phonons are strongly damped. Heat then also shifts their frequencies, which is left out, and can change the value by a third or more. The widths and the four-phonon share may be too high, and the conductivity too low, since the crystal has stiff bonds, with phonons up to 3434 cm⁻¹, and where such bonds swing, as in a molecular ion, this method can overstate four-phonon scattering. Hydrogen's zero-point motion is large, and its effect on the force constants is left out. In our test, r²SCAN gave LiH 1.5 times its measured conductivity, and NaH 3 times a pressed pellet's.", "In its harmonic spectrum, by frozen waves, a mode at Γ or on the zone's boundary is too soft, beside the calculation's noise, to be sure of its frequency or that it's real."]}, "run_times": {"this_property": ["Drawing of randomly displaced supercells: 4 s on 4 vCPUs (AMD EPYC).", "r²SCAN+rVV10 single point, 74 runs: from 8 s (108 atoms, 2 k-points) to 44 s (180 atoms, 2×2×2 k-mesh) on 16 vCPUs (AMD EPYC), summing to 21 min.", "r²SCAN DFPT permittivity and Born charges with their ground state (36 atoms, 24 k-points, further k-points of its own for the field's response): 21 s on 16 vCPUs (AMD EPYC).", "phono3py and FourPhonon, phonon Boltzmann transport with three-phonon scattering and randomly sampled four-phonon processes, after a fit of force constants to given forces (36 atoms, 125 three-phonon q-points): 9.2 min on 16 vCPUs (AMD EPYC).", "Together these used 8.2 vCPU-hours."]}}